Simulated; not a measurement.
{"formula": "Mg5Pd4Al", "space_group": "P4/mmm", "property": "Bader charges", "method": {"name": "r²SCAN, with Bader's analysis of the density", "program": "our DFT code", "known_error": "In our tests on over 100 crystals, our DFT code's and VASP's mean charges of an element differed by 0.01 e in the median, and by about 0.3 e at most, in perchlorates, where our DFT code's match a calculation with all the electrons."}, "notes": ["Sites are numbered by element in the order of the structure's list, and are given only where an element's atoms differ by 0.05 e or more.", "A Bader charge is not an oxidation state: in a salt it's usually smaller, and in an alloy it also counts how the atoms share the space.", "Our own script averages the atoms' charges, and gives any maximum of the density on a bond between two like atoms of a non-metal or metalloid to those atoms.", "Electrons between the atoms, as in an electride, count as an atom's unless the density has a maximum there."], "caution": "The crystal's structure or ground state is in some doubt; see the notes after the results.", "structure": {"cell": {"a": 3.202, "c": 15.872}, "sites": [["Mg", "1a", 0, 0, 0], ["Mg", "2g", 0, 0, 0.1943], ["Mg", "2g", 0, 0, 0.3857], ["Pd", "2h", 0.5, 0.5, 0.0969], ["Pd", "2h", 0.5, 0.5, 0.294], ["Al", "1d", 0.5, 0.5, 0.5]], "relaxed_in": "r²SCAN", "starting_structure": "a calculated one from the Alexandria database"}, "values": {"mean_charges_e": {"Mg": 1.58, "Pd": -1.69, "Al": -1.11}, "charges_of_unlike_sites_e": {"Pd1": -1.6, "Pd2": -1.78}, "mean_basin_volumes_Å3": {"Mg": 5.6, "Pd": 26.7, "Al": 27.6}}, "ground_state": {"method": "r²SCAN", "program": "our DFT code", "energy_above_hull_meV_per_atom": 94, "magnetic_order": "none"}, "notes_on_the_results": {"notes": ["The remaining notes are on the crystal's structure and ground state.", "The crystal's relaxation moved far from the starting structure."]}, "run_times": {"this_property": ["Our DFT code, r²SCAN single point with Bader charges (10 atoms, 512 k-points): 10 s on 4 vCPUs (AMD EPYC)."]}}